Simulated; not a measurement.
{"formula": "NaBaScSi2O7", "space_group": "P2_1/m", "property": "refractive index and optical absorption", "method": {"name": "r²SCAN by independent particles, moved to HSE06's gap, without excitons, local fields, phonons or spin–orbit coupling", "program": "dft", "known_error": "In our tests on 54 crystals with direct gaps over 1.2 eV, it missed the refractive index measured below the gap by 3% on average, while Abbe numbers were about a quarter too high, and absorption near the edge was often only half the measured."}, "notes": ["The onsets share the error of HSE06's gap. In our tests on 19 crystals other than halides to which it gave over 6 eV, HSE06 missed the measured gap, mostly an edge of absorption, by 0.65 eV on average, and was usually too narrow.", "The remaining notes are on the crystal's structure and ground state.", "The gap in r²SCAN is typically 20 to 30% too narrow, by our tests."], "structure": {"cell": {"a": 6.84, "b": 5.637, "c": 8.822, "beta": 109.45}, "sites": [["Na", "2e", 0.2285, 0.25, 0.0042], ["Ba", "2e", 0.206, 0.25, 0.5343], ["Sc", "2e", 0.8001, 0.25, 0.7335], ["Si", "2e", 0.5522, 0.25, 0.3193], ["Si", "2e", 0.8584, 0.25, 0.1562], ["O", "2e", 0.6129, 0.25, 0.1515], ["O", "2e", 0.763, 0.25, 0.4752], ["O", "2e", 0.8645, 0.25, 0.9757], ["O", "4f", 0.036, 0.5092, 0.7489], ["O", "4f", 0.4183, 0.0139, 0.3146]], "relaxed_in": "r²SCAN", "starting_structure": "a measured one from the Crystallography Open Database"}, "values": {"refractive_index_at_long_wavelengths": 1.71, "electronic_permittivity": 2.93, "refractive_index_at_589_nm": 1.73, "refractive_index_at_589_nm_by_polarisation": {"at 31° from a": 1.72, "at 50° from c": 1.73, "along b": 1.74}, "birefringence_at_long_wavelengths": 0.028, "birefringence_at_589_nm": 0.03, "abbe_number": 54, "onset_of_direct_absorption_at_1_per_μm_eV": 6.78, "onset_above_band_gap_eV": 0.39, "onset_of_direct_absorption_at_10_per_μm_eV": 7.01, "direct_absorption_at_589_nm_per_μm": 0, "efficiency_of_an_ideal_solar_cell_0.5_μm_thick_by_direct_absorption_percent": 0.0}, "ground_state": {"method": "r²SCAN", "program": "dft", "energy_above_hull_meV_per_atom": 0, "magnetic_order": "none"}, "notes_on_the_results": {"notes": ["Every transition is moved up by 1.02 eV, which makes the least direct gap 6.39 eV, as in HSE06. That is also its band gap.", "The transition across r²SCAN's least direct gap, at Γ, is forbidden or nearly so: its Kane energy 2|p|²/m is under 0.01 eV. The first transition at that point whose mean Kane energy is 1 eV or more lies 0.72 eV higher.", "Direct absorption that is under 1 per μm, but can still matter in a thick piece, begins at the least direct gap of 6.39 eV.", "Some polarisation reaches 1 per μm at 6.72 eV, and at 6.94 eV all of them do, a spread of 0.22 eV. The first polarisation lies along b and the last at 9° from c, 90° apart.", "Up to 13 eV, the mean ε₂, smoothed, has peaks of 2.7 at 7.4 eV and 3.4 at 9.7 eV."]}, "run_times": {"this_property": ["HSE06 single point with band energies (24 atoms, 18 k-points, bands at 7 k-points): 27 s on 16 vCPUs (AMD EPYC).", "r²SCAN single point with independent-particle optics, 2 runs (24 atoms, 60 k-points): 30 s (1 k-point for the optics, 65 empty bands) and 10 min (90 empty bands) on 4 vCPUs (AMD EPYC).", "Together these used 50 vCPU-minutes."]}}